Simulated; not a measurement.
{"formula": "Na3AlF7", "space_group": "P-1", "property": "relaxed structure and formation energy", "method": {"name": "r²SCAN", "program": "dft", "known_error": "On oxides and halides in our tests, it missed measured formation enthalpies by 0.07 eV per atom and volumes by 1% on average. Its competing phases and elements may have used any of our builds. Put on one zero, their energies agreed within 0.13 meV per atom in nine of ten, but about one magnetic run in fifty ended in another state."}, "notes": ["A learned potential took the relaxation's first steps, and DFT finished it. No distortion of lower symmetry was looked for, except any that an order of spins or orbitals brings, so the crystal may be unstable against one.", "The hull is built from a list of measured and predicted phases of these elements, in the same method. Most of those were relaxed by a learned potential and then loosely by DFT, which in a few left the potential's cell as it was.", "A label such as Na1 counts that element's sites, in the structure's order.", "The formation energy is relative to bcc Na, fcc Al and F₂ molecules.", "Where the moments lie on non-metals, the gap in r²SCAN can be far narrower than a hybrid functional's.", "r²SCAN can choose the wrong magnetic order, or give one to a crystal that really has none."], "caution": "Some of these results are doubtful; see the notes after them.", "values": {"formation_energy_eV_per_atom": -3.041, "energy_above_hull_meV_per_atom": 57, "cohesive_energy_eV_per_atom": 4.22, "band_gap_eV": 1.99, "gap_is_direct": false, "least_direct_gap_eV": 2.05, "density_g_per_cm3": 2.94, "volume_Å3_per_atom": 11.75, "magnetic_order": "ferromagnetic", "kind_of_order_is_decided_in_this_method": false, "net_moment_μB_per_formula_unit": 1.0, "dimensions_of_bonding": 3, "is_polar": false, "nearest_neighbours_Å": {"Al–F": 1.8, "F–F": 2.09, "Na–F": 2.24}, "neighbours": {"Na1": "8 F (4 at 2.28 to 2.31 and 4 at 2.66 to 2.69 Å) [distorted NaF₈ hexagonal bipyramid]", "Na2": "9 F (7 at 2.24 to 2.62 and 2 at 2.98 to 3.03 Å) [2 more F at 3.44 to 3.50 Å]", "Al": "6 F (2 at 1.80 and 4 at 1.82 Å) [AlF₆ octahedron, angles 87 to 93°]", "F1": "2 F at 2.09 Å and 4 Na (2 at 2.24 and 2 at 2.66 Å)", "F2": "1 Al at 1.80 Å and 3 Na (2 at 2.28 and 1 at 2.33 Å)", "F3": "1 Al at 1.82 Å and 4 Na (3 at 2.31 to 2.41 and 1 at 2.98 Å)", "F4": "1 Al at 1.82 Å and 3 Na (1 at 2.40, 1 at 2.62 and 1 at 2.69 Å)"}, "shortest_distances_of_other_pairs_Å": {"Na–Al": 3.14, "Na–Na": 3.37}, "lowest_mixture_of_other_formulas": [{"formula": "Na3AlF6", "space_group": "P2_1/c", "share_of_atoms": 0.909, "formation_energy_eV_per_atom": -3.403, "structure_is_from": "the Materials Project"}, {"formula": "F2", "space_group": "C2/c", "share_of_atoms": 0.091, "formation_energy_eV_per_atom": -0.048, "structure_is_from": "the Materials Project"}], "energy_above_that_mixture_meV_per_atom": 57}, "structure": {"cell": {"a": 5.323, "b": 5.478, "c": 5.567, "alpha": 90.11, "beta": 115.91, "gamma": 114.7}, "sites": [["Na", "1a", 0, 0, 0], ["Na", "2i", 0.4712, 0.685, 0.2551], ["Al", "1g", 0, 0.5, 0.5], ["F", "1d", 0.5, 0, 0], ["F", "2i", 0.1326, 0.3185, 0.3545], ["F", "2i", 0.1428, 0.3801, 0.8141], ["F", "2i", 0.3883, 0.7957, 0.6231]], "relaxed_in": "r²SCAN", "before_relaxation": {"source": "a calculated one from the Alexandria database", "space_group": "P1", "cell": {"a": 5.36, "b": 5.461, "c": 5.627, "alpha": 111.44, "beta": 109.91, "gamma": 92.8}, "sites": [["Na", "1a", 0, 0, 0], ["Na", "1a", 0.3064, 0.7304, 0.488], ["Na", "1a", 0.6129, 0.4705, 0.0273], ["Al", "1a", 0.8026, 0.2378, 0.5149], ["F", "1a", 0.1269, 0.3042, 0.8108], ["F", "1a", 0.3001, 0.7271, 0.0509], ["F", "1a", 0.4822, 0.1655, 0.221], ["F", "1a", 0.6442, 0.0888, 0.6844], ["F", "1a", 0.7168, 0.5579, 0.6903], ["F", "1a", 0.8943, 0.9193, 0.3445], ["F", "1a", 0.9668, 0.3881, 0.3506]]}}, "notes_on_the_results": {"notes": ["The lowest orders that were compared lie within 1 meV per magnetic atom of each other, so in this method the crystal would order only below about 10 K, if at all, unless other pairs of spins couple more strongly.", "The crystal's relaxation moved far from the starting structure.", "The crystal's relaxation began in space group P1 with 11 atoms in the primitive cell, and ended within 0.03 Å of the higher symmetry of space group P-1.", "Through its 8 F, Na1 shares faces with 4 Na, edges with 4 Na, and corners with 2 Na and 6 Al. Through its 9 F, Na2 shares faces with 3 Na and 2 Al, edges with 5 Na, and corners with 5 Na and 2 Al. Through its 6 F, Al shares faces with 4 Na, and corners with 10 Na.", "Another structure of this formula, one from Alexandria in space group P1, lies 1 meV per atom above the crystal, which counts as a tie, and its volume is about 2% larger.", "The magnetic order is undecided, since the lowest states are too close to rank with confidence.", "The gap depends on the order: in r²SCAN and on the same k-points, another state, with opposed spins and no net moment, has a gap that is 0.05 eV wider.", "The band gap is indirect, from a point near k = (−0.69, 0.23, 0.32) to a point near k = (−0.13, 0.22, 0.32). Both edges of the gap belong to the minority spin. The least direct gap within one spin lies at a point near k = (0.31, 0.18, −0.68). Here k is in the reciprocal axes of the conventional cell."]}, "run_times": {"relaxation_and_ground_state": ["The learned potential PET-MAD, first guess at the structure, which DFT may not use (11 atoms): 17 s on 4 vCPUs (AMD EPYC).", "r²SCAN single point, 6 runs (11 atoms): from 17 s (80 k-points, light settings) to 38 s (96 k-points, spin-polarised) on 4 vCPUs (Intel Xeon), summing to 2.5 min.", "r²SCAN single point, 13 runs (spin-polarised, light settings): from 7 s (22 atoms, 40 k-points) to 27 s (22 atoms, 108 k-points) on 16 vCPUs (Intel Xeon), summing to 2.8 min.", "r²SCAN relaxation, 9 runs (spin-polarised): from 10 s (11 atoms, 80 k-points, 2 steps) to 74 s (22 atoms, 196 k-points, 2 steps) on 16 vCPUs (Intel Xeon), summing to 6.8 min.", "r²SCAN single point with band energies, 3 runs (11 atoms, 392 k-points, spin-polarised): from 31 s (bands at 15 k-points) to 43 s (bands at 248 k-points) on 16 vCPUs (Intel Xeon), summing to 1.9 min.", "Together these used 3.2 vCPU-hours."]}}